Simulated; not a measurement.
{"formula": "C8HKN4O2", "space_group": "P2_1/c", "property": "orbital make-up of the electronic states", "method": {"name": "r²SCAN+rVV10, with Löwdin's projections of the states", "program": "our DFT code", "known_error": "In our tests on 61 crystals, our DFT code and VASP agreed within 0.05 eV on a centre and 1 point on a share nine times in ten, but another choice of orbitals often changes a share by 10 to 60% of itself, and typically moves a centre by 0.1 eV, or by 0.3 for an early metal's d and 0.7 for a metal's p."}, "notes": ["Our DFT code projects the states on free atoms' orbitals, made orthogonal by Löwdin's method, and our own script averages over energy, so counts and shares are approximate.", "A shell's centre is the mean energy of the middle 80% of its filled states, over all its element's atoms, and its marks are the means around their 10% and 90% points. Its count includes its share of the bonds, so a formally empty shell has one too.", "Energies are from the valence-band top, and states are counted down to −12 eV, or −17 for K 3p. A shell may have gaps between its marks, so its centre is a mean and needn't be a level. Weight in a distant band can pull a mark far out, and the centre too.", "The shares of the highest filled and the lowest empty state are means over any states that are degenerate with them. Those within 0.3 eV can differ, since a flatter band nearby can outweigh that state.", "The rest of the states lies in shells that aren't named, such as most elements' outer s, or in no orbital, as between the atoms. Most metals' empty p shells aren't projected on, so their neighbours' counts and shares take in part of that weight.", "The remaining notes are on the crystal's structure and ground state.", "The gap in r²SCAN+rVV10 is typically 20 to 30% too narrow, by our tests."], "caution": "Some of these results are doubtful; see the notes after them.", "structure": {"cell": {"a": 4.007, "b": 9.325, "c": 21.455, "beta": 95.96}, "sites": [["K", "4e", 0.1538, 0.1121, 0.402], ["C", "4e", 0.1757, 0.1231, 0.2211], ["C", "4e", 0.2693, 0.5164, 0.4387], ["C", "4e", 0.3196, 0.1987, 0.6552], ["C", "4e", 0.3322, 0.7319, 0.9609], ["C", "4e", 0.3457, 0.0558, 0.172], ["C", "4e", 0.3757, 0.5926, 0.6676], ["C", "4e", 0.3914, 0.6512, 0.4219], ["C", "4e", 0.4388, 0.1609, 0.1311], ["O", "4e", 0.0584, 0.0664, 0.2652], ["O", "4e", 0.3568, 0.0808, 0.6326], ["N", "4e", 0.1625, 0.2294, 0.7072], ["N", "4e", 0.1699, 0.0967, 0.9494], ["N", "4e", 0.2727, 0.6422, 0.9956], ["N", "4e", 0.3928, 0.7165, 0.6639], ["H", "4e", 0.0655, 0.1512, 0.7331]], "relaxed_in": "r²SCAN+rVV10", "starting_structure": "a measured one from the Crystallography Open Database"}, "values": {"filled_shells": {"K 3p": {"electrons_per_atom": 6.0, "centre_eV": -11.84, "lower_mark_eV": -11.9, "upper_mark_eV": -11.7}, "C 2p": {"electrons_per_atom": 2.3, "centre_eV": -5.74, "lower_mark_eV": -10.4, "upper_mark_eV": -1.9}, "O 2p": {"electrons_per_atom": 4.6, "centre_eV": -4.08, "lower_mark_eV": -7.3, "upper_mark_eV": -1.5}, "N 2p": {"electrons_per_atom": 3.6, "centre_eV": -4.0, "lower_mark_eV": -8.6, "upper_mark_eV": -1.8}, "H 1s": {"electrons_per_atom": 0.5, "centre_eV": -8.75, "lower_mark_eV": -11.5, "upper_mark_eV": -6.1}}, "shares_within_0.3_eV_of_the_valence_band_top_percent": {"C 2p": 55, "N 2p": 36, "O 2p": 8, "the rest": 1}, "shares_within_0.3_eV_of_the_conduction_band_bottom_percent": {"C 2p": 59, "O 2p": 22, "N 2p": 16, "the rest": 2}, "shares_of_the_highest_filled_state_percent": {"C 2p": 54, "N 2p": 33, "O 2p": 11, "the rest": 1}, "shares_of_the_lowest_empty_state_percent": {"C 2p": 59, "O 2p": 23, "N 2p": 15, "the rest": 2}}, "ground_state": {"method": "r²SCAN+rVV10", "program": "our DFT code", "energy_above_hull_meV_per_atom": 300, "magnetic_order": "none"}, "notes_on_the_results": {"notes": ["What a shell has below the lowest energy that is counted, as in the 2s bands of N, O and F, is left out, so its count can be short. That limit may run through a band here, so the marks and centres of C 2p and H 1s may depend on it.", "The highest energy at which K 3p holds most of the states is −11.74 eV, and the next band begins 0.10 eV above that.", "The remaining notes are on the crystal's structure and ground state.", "Its volume ends 5% smaller than in the measured structure from which it began."]}, "run_times": {"this_property": ["Our DFT code, r²SCAN+rVV10 single point with density of states (64 atoms, 63 k-points, 252-point k-mesh for the density of states): 3.5 min on 16 vCPUs (AMD EPYC)."]}}